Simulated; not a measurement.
{"material": "amorphous La₂O₃ on 4H-SiC", "family": "amorphous insulators on GaN and silicon carbide", "design": {"channel": "4H-SiC", "host": "La", "guest": null, "share": 0.2, "nitrogen": 0}, "what": "one cell of amorphous La₂O₃", "formula": "La36O54", "method": "Quenched from the melt with the learned potential PET-MAD, which also gave the vibrations, and relaxed with its cell in r²SCAN (our DFT code). The gap with vibrations is from one snapshot, so its difference from the gap at rest is noisy. A gap is at Γ. It passes over one filled level for every 20 anions, and up to as many empty ones that are spread over fewer than ten atoms. The optical permittivity is from r²SCAN in VASP.", "check_against_measurements": {"summary": "Barriers for holes were compared with 18 photoemission values from three groups, mostly of simple oxides on GaN. A change of insulator within one group's values was 0.63 eV off, against 1.03 eV for predicting no change, but among the metal oxides alone it was hardly better than predicting no change. Barriers for electrons failed the same check (1.6 eV off, no better than no change), and oxynitrides, the interface's own dipole and the other properties are unchecked.", "properties": {"barrier for holes": {"bar": "missed, with an error in a change of 0.63 eV, where 0.5 was allowed and predicting no change gives 1.03", "least_change_taken_as_resolved": "0.65 eV"}}, "failed": {"barrier for electrons": "an error in a change of 1.63 eV, against a bar of 0.50 and 1.60 for predicting no change"}}, "caveats": ["The hybrid's gaps of these glasses can miss those of real films by about 2 eV either way. Silica's is 9.9 eV against a measured 8.9 (Afanas'ev and Stesmans, 2000), and MgO's barriers on GaN are 2.3 eV for holes and 0.1 for electrons, against a measured 1.2 and 2.8 (Supardan and colleagues, 2019)."], "caution": "Some of these results are doubtful; see the notes after them.", "quench_ps": 13.8, "partly_crystallised": false, "density_g_cm3": 6.142, "optical_permittivity_zz": 4.234, "gap_ev": {"r2scan": 3.759, "hse06": 4.727, "dielectric_dependent_pbe0": 5.344, "dielectric_dependent_pbe0_with_vibrations": 4.946}, "cations": {"La": {"anions_around": 6.139, "median_bond_angstrom": 2.461}}, "largest_force_left_ev_angstrom": 0.043, "structure_from_learned_potential": {"lattice_angstrom": [[11.587, 0.0, 0.0], [0.0, 11.587, 0.0], [0.0, 0.0, 11.587]], "sites_fractional": [["La", 0.2158, 0.6436, 0.747], ["La", 0.6596, 0.8322, 0.1131], ["La", 0.9442, 0.0961, 0.7755], ["O", 0.2834, 0.5352, 0.5637], ["O", 0.5093, 0.9984, 0.3188], ["O", 0.3814, 0.3869, 0.7441], ["O", 0.7582, 0.968, 0.2342], ["O", 0.0324, 0.2365, 0.2917], ["La", 0.5426, 0.5222, 0.7516], ["O", 0.8931, 0.7726, 0.0549], ["La", 0.718, 0.344, 0.9554], ["O", 0.3, 0.109, 0.1732], ["O", 0.4823, 0.747, 0.1532], ["O", 0.9235, 0.6944, 0.461], ["La", 0.364, 0.4796, 0.3873], ["O", 0.2886, 0.6168, 0.9537], ["O", 0.2332, 0.8883, 0.0504], ["O", 0.0701, 0.0575, 0.9254], ["O", 0.4379, 0.2038, 0.9361], ["La", 0.4727, 0.2046, 0.7276], ["O", 0.4103, 0.8742, 0.5407], ["O", 0.0562, 0.0073, 0.6383], ["La", 0.5393, 0.5535, 0.1364], ["La", 0.5108, 0.1256, 0.1503], ["La", 0.3392, 0.4078, 0.9463], ["O", 0.7003, 0.6494, 0.6844], ["O", 0.9648, 0.2468, 0.5552], ["La", 0.8511, 0.5703, 0.1178], ["O", 0.4529, 0.9898, 0.7735], ["La", 0.7943, 0.7148, 0.8675], ["O", 0.4358, 0.6961, 0.7584], ["La", 0.1311, 0.6442, 0.4439], ["O", 0.5764, 0.1917, 0.5237], ["La", 0.9286, 0.4943, 0.7119], ["O", 0.6912, 0.1497, 0.0387], ["O", 0.7841, 0.1955, 0.3483], ["La", 0.7589, 0.2562, 0.6183], ["O", 0.6827, 0.6503, 0.0306], ["O", 0.8442, 0.5106, 0.9138], ["La", 0.3889, 0.137, 0.4353], ["O", 0.7785, 0.4315, 0.4922], ["La", 0.0261, 0.3678, 0.9542], ["O", 0.8848, 0.948, 0.4607], ["O", 0.6371, 0.3409, 0.752], ["O", 0.2653, 0.2995, 0.4307], ["La", 0.2093, 0.9282, 0.2449], ["La", 0.6256, 0.0333, 0.8842], ["O", 0.4698, 0.2749, 0.2953], ["O", 0.3432, 0.4592, 0.1565], ["O", 0.3073, 0.1611, 0.6329], ["La", 0.2114, 0.2945, 0.2242], ["La", 0.4673, 0.7958, 0.3667], ["O", 0.4992, 0.9664, 0.0363], ["La", 0.0543, 0.8536, 0.9438], ["O", 0.7342, 0.0808, 0.7142], ["La", 0.6474, 0.3457, 0.346], ["O", 0.6384, 0.819, 0.4817], ["La", 0.5551, 0.8326, 0.6732], ["O", 0.1418, 0.4803, 0.3115], ["O", 0.0961, 0.7538, 0.2618], ["O", 0.5337, 0.467, 0.9454], ["O", 0.8859, 0.2983, 0.7993], ["La", 0.3938, 0.8017, 0.9447], ["La", 0.0324, 0.0878, 0.4458], ["La", 0.2065, 0.3534, 0.6234], ["O", 0.1991, 0.2761, 0.0168], ["La", 0.2021, 0.6138, 0.1488], ["O", 0.8841, 0.305, 0.0703], ["La", 0.9662, 0.3851, 0.4037], ["La", 0.9549, 0.8279, 0.6226], ["O", 0.3134, 0.6716, 0.3363], ["O", 0.0248, 0.9963, 0.2435], ["La", 0.875, 0.1374, 0.174], ["O", 0.9917, 0.6752, 0.7691], ["O", 0.7497, 0.6955, 0.2612], ["O", 0.1473, 0.7751, 0.5953], ["O", 0.224, 0.837, 0.8209], ["O", 0.2217, 0.0139, 0.4285], ["La", 0.6946, 0.0165, 0.4212], ["O", 0.5556, 0.5439, 0.3697], ["O", 0.0477, 0.4818, 0.5546], ["O", 0.901, 0.8999, 0.8141], ["La", 0.2683, 0.0875, 0.9735], ["La", 0.2571, 0.9483, 0.6459], ["La", 0.7281, 0.6354, 0.4598], ["O", 0.0454, 0.5211, 0.0784], ["O", 0.6357, 0.8397, 0.8827], ["O", 0.1225, 0.4499, 0.7886], ["O", 0.6947, 0.428, 0.1656], ["La", 0.9109, 0.8278, 0.287]]}, "structure_after_r2scan": {"lattice_angstrom": [[11.603, -0.049, 0.216], [-0.049, 11.675, -0.113], [0.216, -0.113, 11.709]], "sites_fractional": [["La", 0.2861, 0.5926, 0.7331], ["La", 0.6573, 0.8259, 0.1248], ["La", 0.9409, 0.1069, 0.8167], ["O", 0.2643, 0.5016, 0.5588], ["O", 0.498, 0.9953, 0.3268], ["O", 0.4343, 0.4366, 0.7565], ["O", 0.7558, 0.9558, 0.2354], ["O", 0.0076, 0.2426, 0.2603], ["La", 0.5877, 0.5475, 0.8145], ["O", 0.8921, 0.7819, 0.0476], ["La", 0.7286, 0.3221, 0.9536], ["O", 0.2868, 0.1058, 0.1748], ["O", 0.4829, 0.7419, 0.1631], ["O", 0.9117, 0.7054, 0.4663], ["La", 0.3503, 0.4642, 0.3832], ["O", 0.315, 0.5998, 0.9543], ["O", 0.2169, 0.8108, 0.0688], ["O", 0.0695, 0.0194, 0.9389], ["O", 0.4311, 0.1945, 0.8937], ["La", 0.4777, 0.2314, 0.7001], ["O", 0.3918, 0.8269, 0.5604], ["O", 0.0474, 0.022, 0.6449], ["La", 0.5491, 0.5423, 0.1484], ["La", 0.4995, 0.1173, 0.1671], ["La", 0.3526, 0.3948, 0.9469], ["O", 0.729, 0.6729, 0.6868], ["O", 0.9581, 0.2554, 0.5156], ["La", 0.8547, 0.5785, 0.1022], ["O", 0.5207, 0.0249, 0.705], ["La", 0.7873, 0.7617, 0.8728], ["O", 0.4568, 0.6916, 0.7682], ["La", 0.1231, 0.6471, 0.46], ["O", 0.6032, 0.2127, 0.5248], ["La", 0.8979, 0.5304, 0.7149], ["O", 0.6678, 0.1442, 0.0559], ["O", 0.7586, 0.1835, 0.3195], ["La", 0.7821, 0.2735, 0.6218], ["O", 0.6723, 0.646, 0.0139], ["O", 0.863, 0.4883, 0.9208], ["La", 0.3618, 0.1378, 0.4362], ["O", 0.7746, 0.4353, 0.4747], ["La", 0.0404, 0.3775, 0.9376], ["O", 0.8738, 0.9642, 0.4643], ["O", 0.7176, 0.4159, 0.7404], ["O", 0.2075, 0.2567, 0.4194], ["La", 0.2034, 0.92, 0.2376], ["La", 0.6042, 0.0455, 0.8836], ["O", 0.4536, 0.2746, 0.3116], ["O", 0.3427, 0.4514, 0.1609], ["O", 0.3066, 0.1769, 0.6299], ["La", 0.1974, 0.2882, 0.2099], ["La", 0.4528, 0.7885, 0.3756], ["O", 0.4506, 0.9841, 0.0285], ["La", 0.0754, 0.8277, 0.9333], ["O", 0.7355, 0.1798, 0.7965], ["La", 0.645, 0.3405, 0.3516], ["O", 0.6288, 0.8165, 0.474], ["La", 0.5545, 0.8329, 0.6677], ["O", 0.1412, 0.4787, 0.3218], ["O", 0.0918, 0.7498, 0.2818], ["O", 0.551, 0.4289, 0.9783], ["O", 0.971, 0.3073, 0.7506], ["La", 0.4002, 0.7879, 0.9582], ["La", 0.0366, 0.0932, 0.4368], ["La", 0.1417, 0.3329, 0.6211], ["O", 0.1997, 0.2663, 0.007], ["La", 0.2068, 0.6114, 0.157], ["O", 0.9056, 0.2286, 0.9915], ["La", 0.9622, 0.3964, 0.3824], ["La", 0.9369, 0.8487, 0.623], ["O", 0.3073, 0.658, 0.3456], ["O", 0.0238, 0.9933, 0.2498], ["La", 0.8733, 0.1237, 0.1627], ["O", 0.9681, 0.707, 0.7912], ["O", 0.7464, 0.6937, 0.2547], ["O", 0.1301, 0.7796, 0.6121], ["O", 0.2678, 0.8904, 0.8411], ["O", 0.2224, 0.9912, 0.4296], ["La", 0.6847, 0.0245, 0.4187], ["O", 0.5466, 0.5384, 0.368], ["O", 0.0214, 0.4886, 0.5618], ["O", 0.8371, 0.9354, 0.7909], ["La", 0.2729, 0.078, 0.9637], ["La", 0.2434, 0.9396, 0.6432], ["La", 0.72, 0.634, 0.4576], ["O", 0.0474, 0.5138, 0.0903], ["O", 0.6054, 0.848, 0.8947], ["O", 0.1826, 0.4341, 0.7991], ["O", 0.7225, 0.4285, 0.1692], ["La", 0.9072, 0.8274, 0.2967]]}, "notes_on_the_results": {"known_limit": "Against 12 measured cases on GaN and SiC, ten of this method's conduction edges were within about 0.8 eV, as often high as low. MgO's was about 3 eV too low, and that of an oxide of Al and Ti 1.5 eV too high. So a change in the barrier for electrons between insulators was no better than predicting none. "}, "run_times": ["r²SCAN and HSE06 on the channel's crystal in our DFT code (8 atoms): 8 s on 16 vCPUs (Intel Xeon).", "melt, quench and vibrations of the glass with PET-MAD, 6 runs (90 atoms): 837 to 2,904 s each on 4 vCPUs (AMD EPYC, Intel Xeon).", "r²SCAN relaxation of the glass in our DFT code, 6 runs (90 atoms): 275 to 450 s each on 16 vCPUs (AMD EPYC, Intel Xeon).", "levels of the glass in our DFT code, once with HSE06 and twice with dielectric-dependent PBE0, 6 runs (90 atoms): 260 to 976 s each on 16 vCPUs (AMD EPYC, Intel Xeon).", "melt and quench of the insulator on the channel with PET-MAD, 10 runs (265 atoms): 684 to 1,823 s each on 16 vCPUs (AMD EPYC, Intel Xeon).", "r²SCAN relaxation of the stack in our DFT code, 10 runs (361 atoms): 187 to 464 s each on 16 vCPUs (AMD EPYC, Intel Xeon)."]}